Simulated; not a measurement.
{"formula": "SrSnSiS4", "space_group": "P2_1/m", "property": "elastic stiffness", "method": {"name": "r²SCAN, from the stresses under small strains with the atoms relaxed, at 0 K", "program": "dft", "known_error": "In our tests of r²SCAN on semiconductors and insulators without moments, the bulk modulus was typically 6% from the measured one (167 crystals), and the shear modulus 4%, mostly too high (57)."}, "notes": ["The values leave out spin–orbit coupling.", "The remaining notes are on the crystal's structure and ground state.", "The gap in r²SCAN is typically 20 to 30% too narrow, by our tests."], "caution": "Some of these results are doubtful; see the notes after them.", "structure": {"cell": {"a": 6.546, "b": 6.534, "c": 8.404, "beta": 107.64}, "sites": [["Sr", "2e", 0.2242, 0.25, 0.0427], ["Sn", "2e", 0.2343, 0.25, 0.5496], ["Si", "2e", 0.7807, 0.25, 0.2152], ["S", "2e", 0.5725, 0.25, 0.3601], ["S", "2e", 0.6455, 0.25, 0.9542], ["S", "4f", -0.0033, -0.0004, 0.7177]], "relaxed_in": "r²SCAN", "starting_structure": "a calculated one from the Alexandria database"}, "values": {"bulk_modulus_GPa": null, "shear_modulus_GPa": null, "young_modulus_GPa": null, "poisson_ratio": null, "elastically_stable": null, "elastic_constants_GPa": null, "density_g_per_cm3": 3.52}, "ground_state": {"method": "r²SCAN", "program": "dft", "energy_above_hull_meV_per_atom": 44, "magnetic_order": "none"}, "notes_on_the_results": {"notes": ["A strain of about 1% moves atoms by up to 0.48 Å, and that cell ends about 3 meV per atom below the relaxed crystal. So the crystal is unstable, or only a small barrier keeps it from a lower structure, and there are no reliable elastic constants. Atoms of the site Sn move furthest, one of them roughly along [1−21], under the strain ε₅ = −1.5%, ε₆ = +1.5% (x along a and y in the plane of a and b).", "A linear fit to the stresses all the same gives, in GPa, C₁₁ = 47.2, C₁₂ = 12.3, C₁₃ = 25.2, C₂₂ = 53.7, C₂₃ = 15.3, C₃₃ = 41.2, C₄₄ = −18.7, C₅₅ = 19.1, C₆₆ = −12.5, C₁₅ = −12.2, C₂₅ = 3.5, C₃₅ = 1.4, C₄₆ = −23.7 (atoms relaxed under strains of about 1%, x along a and y in the plane of a and b). By those the crystal would be mechanically unstable, but such a fit can't show that it is. These numbers may be far off, and don't count as results.", "That fit includes the lower structure's stress, so its numbers aren't this crystal's."]}, "run_times": {"this_property": ["r²SCAN relaxation in a fixed cell for the elastic constants, 8 runs (14 atoms, 60 k-points): from 18 s (7 steps) to 34 s (11 steps) on 16 vCPUs (AMD EPYC), summing to 3.3 min."]}}